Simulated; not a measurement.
{"formula": "Ca8AsP3I4", "space_group": "R-3m", "property": "point defect", "of": {"defect": "As on P's site"}, "method": {"name": "DD-RSH-CAM supercell at one k-point, with the atoms held where r²SCAN+rVV10 left them after a search in PBEsol, and corrected for its size", "program": "VASP 6.6.1, with our DFT code for the band gap and the permittivities, and pydefect 0.10.1 for the correction"}, "notes": ["Charges from +2 to −2 were calculated, in a supercell of 64 atoms whose images lie 12.4 Å apart. There, at one mean-value k-point, away from Γ, VASP relaxed 15 defect structures with PBEsol, and then, with r²SCAN+rVV10, the best at each charge that the defect held. A relaxation stops, often at its first step in the second functional, once it is predicted to gain under 4 meV more in the first or 8 meV in the second, and that gain is counted. One that runs out of steps may have up to 50 meV left. The size correction (after Kumagai and Oba) uses a static permittivity of 9.9 to 11.7 by axis.", "An electron that might trap itself beside it wasn't sought. Only the nearest neighbours are listed, so longer bonds may be left out.", "The remaining notes are on the crystal's structure and ground state.", "The gap in r²SCAN+rVV10 is typically 20 to 30% too narrow, by our tests."], "structure": {"cell": {"a": 8.6, "c": 22.118}, "sites": [["Ca", "6c", 0, 0, 0.2697], ["Ca", "18h", 0.1648, 0.8352, 0.6026], ["As", "3a", 0, 0, 0], ["P", "9e", 0.5, 0, 0], ["I", "3b", 0, 0, 0.5], ["I", "9d", 0.5, 0, 0.5]], "relaxed_in": "r²SCAN+rVV10", "starting_structure": "a calculated one from the Alexandria database"}, "values": {"host_band_gap_eV": 2.75, "stable_charges": [1, 0], "transition_levels": [{"charges": "+1/0", "above_valence_band_eV": 0.22, "below_conduction_band_eV": 2.53}]}, "ground_state": {"method": "r²SCAN+rVV10", "program": "our DFT code", "energy_above_hull_meV_per_atom": 1, "magnetic_order": "none"}, "notes_on_the_results": {"notes": ["VASP then ran DD-RSH-CAM on two of the defect's structures and on the perfect cell, with the atoms held. Those are the states that were stable in r²SCAN or might become so, and the hybrid hasn't tested any other charge. The valence-band top is the perfect cell's highest level, moved by r²SCAN's step from its k-point to the true top, and the gap of 2.7 eV is DD-RSH-CAM's by our DFT code. These values leave out spin–orbit coupling, which narrows the ground state's gap by 0.06 eV. DD-RSH-CAM's share of exact exchange falls from 100% at short range to 18% at long range, which is the inverse of the crystal's electronic permittivity, and is half way between at 0.4 Å.", "As the Fermi level rises through the gap, the defect's charge goes from +1 to 0. (+1/0) lies 0.22 eV above the valence-band top and 2.53 eV below the conduction-band bottom. No negative state was found to be stable in the gap.", "Counting from the valence-band top, the study from r²SCAN+rVV10's energies, in HSE06's gap of 2.3 eV, has (+1/0) at 0.19 eV. That puts (+1/0) 2.08 eV below HSE06's conduction-band bottom. That study's energy at a charge of +1 isn't plain r²SCAN's, whose self-interaction tends to spread a carrier. The trapped hole's energy is taken from its orbital, as calculated in the same structure without that carrier.", "At a charge of 0, it has 6 Ca at 2.90 Å, where P had 6 Ca at 2.85 Å. At a charge of +1, with one unpaired electron and 64% of the atoms' spin on two As, it has 6 Ca at 2.93 to 2.97 Å, where P had 6 Ca at 2.85 Å."], "on_the_method": {"known_error": "This sort of defect wasn't checked systematically, but donors' levels deeper than 0.1 eV were 0.4 eV from measured ones on average, and anion vacancies' 0.2 eV."}}, "run_times": {"this_property": ["Our DFT code, r²SCAN DFPT permittivity and Born charges with their ground state (16 atoms, 50 k-points, further k-points of its own for the field's response): 37 s on 16 vCPUs (Intel Xeon).", "Our DFT code, RPA@r²SCAN dielectric matrix at one q-point with its ground state (16 atoms, 1 k-point, 1,970 empty bands, 150 eV screening cutoff): 48 s on 16 vCPUs (Intel Xeon).", "Our DFT code, DD-RSH-CAM single point (16 atoms, 25 k-points): 58 s on 16 vCPUs (Intel Xeon).", "Our DFT code, r²SCAN single point, 2 runs (16 atoms): 11 s (25 k-points) and 24 s (108 k-points) on 4 vCPUs (Intel Xeon).", "Our DFT code, r²SCAN single point with band energies (16 atoms, 25 k-points, bands at 35 k-points): 10 s on 16 vCPUs (Intel Xeon).", "Our DFT code, r²SCAN single point with band energies, 2 runs (16 atoms): 10 s (25 k-points, bands at 3 k-points) and 22 s (50 k-points, bands at 4 k-points) on 4 vCPUs (Intel Xeon).", "Our DFT code, HSE06 single point (16 atoms, 25 k-points): 54 s on 16 vCPUs (Intel Xeon).", "Our DFT code, r²SCAN DFPT Γ-point phonons, permittivity and Born charges with their ground state (16 atoms, 50 k-points, further k-points of its own for the field's response): 1.8 min on 16 vCPUs (Intel Xeon).", "pydefect, finite-size charge corrections, 16 runs: 2 to 4 s each on 4 vCPUs (AMD EPYC), summing to 35 s.", "Its runs, timed or not, include those on the perfect crystal, and the semilocal search for the defect's structures."]}}